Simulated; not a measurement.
{"formula": "Ag3PSe4", "space_group": "Pmn2_1", "property": "vacancy", "of": {"defect": "P vacancy", "charge": 0}, "method": {"name": "r²SCAN supercell, relaxed in a fixed cell", "program": "dft", "known_error": "In 25 pure metals the vacancy's energy was 0.3 eV from the measured one on average and up to 1.1 eV off, and five vacancies other than O's in compounds with a gap were 0.2 to 1.1 eV too low; no alloy or metallic compound was checked, and of magnetic compounds only two oxides, whose O vacancies were 0.3 and 0.9 eV too high."}, "notes": ["Only the neutral defect was calculated, though in a crystal with a gap a charged one may cost less.", "The remaining notes are on the crystal's structure and ground state.", "r²SCAN puts Cu's and Ag's filled d levels too high, so such a compound's gap is typically 0.6 to 1.1 eV too narrow, and can close."], "caution": "The crystal's structure or ground state is in some doubt; see the notes after the results.", "values": {"formation_energy_with_its_atom_put_in_its_element_eV": null, "element_as": null, "change_of_net_moment_muB": null}, "structure": {"cell": {"a": 7.959, "b": 7.343, "c": 6.674}, "sites": [["Ag", "2a", 0, 0.1622, 0], ["Ag", "4b", 0.2045, 0.2793, 0.3778], ["P", "2a", 0, 0.7984, 0.4077], ["Se", "2a", 0, 0.0645, 0.5694], ["Se", "2a", 0, 0.8105, 0.0744], ["Se", "4b", 0.2252, 0.6372, 0.5032]], "relaxed_in": "r²SCAN", "starting_structure": "a calculated one from the Materials Project"}, "ground_state": {"method": "r²SCAN", "program": "dft", "energy_above_hull_meV_per_atom": 2, "magnetic_order": "none"}, "notes_on_the_results": {"notes": ["Its energy isn't settled. Of the 42 atoms over 5.0 Å away, it moves 2 by more than the 0.5 Å that is allowed. The largest such move is Ag's 0.80 Å, so the supercell may be too small for it, or the crystal unstable. In a supercell of 64 atoms that repeats every 12.7 Å, the calculation gave 2.40 eV for the vacancy, against black P (space group Cmce; measured enthalpies usually start from red P or else from white P, which lies higher). The cell's net moment changed by 1.00 μB. A lone vacancy's energy in this crystal may be very different, so nothing here counts as a value. A learned potential (PET-OMat) gave DFT its first guess. Six further starting structures for DFT had a new bond or two between the vacancy's anions. One of those gave the lowest form.", "The remaining notes are on the crystal's structure and ground state.", "The crystal's relaxation moved far from the starting structure."]}, "run_times": {"this_property": ["The learned potential PET-OMat, relaxations of a supercell with a vacancy (63 atoms, 1 defect position): 2.0 min on 16 vCPUs (AMD EPYC).", "r²SCAN relaxation in a fixed cell, 17 runs (2×2×2 k-mesh): from 1.7 min (63 atoms, spin-polarised, 3 steps) to 4.2 min (63 atoms, 16 steps) on 16 vCPUs (AMD EPYC), summing to 47 min.", "r²SCAN single point, 21 runs (63 atoms, spin-polarised): from 57 s (2×2×2 k-mesh) to 3.9 min (3×3×3 k-mesh) on 16 vCPUs (AMD EPYC), summing to 33 min.", "r²SCAN single point, 2 runs (16 atoms): 22 s (32 k-points) and 53 s (108 k-points) on 4 vCPUs (AMD EPYC).", "Together these used 22 vCPU-hours.", "Its runs, timed or not, include those on the perfect crystal, but not any shared ones behind its element's energy."]}}